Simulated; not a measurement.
{"material": "Al0.67Sc0.33N with Be on 6.25% of the cation sites and compensating vacancies on 2.08% of the N sites, stress-free", "series": ["Wurtzites with 3 Be on cation sites and 1 anion vacancy, in a cell of 48 formula units, stress-free: the host changes", "Al0.67Sc0.33N with 3 X on cation sites and 1 anion vacancy, in a cell of 48 formula units, stress-free: the element X changes", "Al0.67Sc0.33N with 3n Be on cation sites and n anion vacancies, in a cell of 48 formula units, stress-free: the number n changes"], "method": "Plane-wave PAW DFT in our DFT code, with static nuclei, in a neutral periodic cell of 48 formula units, Al29Sc16Be3N47. Structures were searched with the learned potential PET-MAD, which also proposed the steps, and relaxed on r²SCAN+rVV10's forces at the k-point (¼, ¼, ¼). Values in r²SCAN, PBEsol and LDA are each relaxed again in that functional, on its own lattice, and HSE06's are single points on the r²SCAN+rVV10 structures. Energies, gaps and charges are taken on four k-points that include Γ, after a search for lower electronic states, which also tries spin in the main method, and in the others if the gap is narrow. A gap is between the last filled and the first empty level there, a defect's included. The smooth cutoff is centred at 570 eV, or 510 eV in HSE06. The cell's size and c/a are free, and it keeps its hexagonal or cubic shape. The cations are in one fixed quasi-random arrangement. Coordinations are Hoppe's effective ones, with their weighted bond lengths. PET-MAD tried each compensating vacancy or guest anion on each site in turn, separately in each stress-free phase. The layered structure is the wurtzite's own cell, relaxed with each column's mean buckling held at zero, so it needn't be a minimum. Rock salt and zinc blende have a quasi-random arrangement of their own. Two cells' levels are lined up by the mean electrostatic potential at their N atoms. There is no vibrational, surface or interface energy.", "known_errors": ["The checks against measurements give mean differences, for r²SCAN+rVV10 unless another method is named. Our marks were set beforehand. A value's is in brackets, and changes between compositions or stresses have to be within 50% of their size, with 80% going the right way.", "The lattice constant a, against AlScN and GaScN films: 0.8% off on 13 values (mark 1%); the changes are 31% off; 9 of 9 go the right way. This met our marks.", "The ratio c/a, against AlScN, AlBN, GaScN and ZnMgO films: 0.9% off on 20 values (mark 1.5%); the changes are 33% off; 12 of 12 go the right way. This met our marks.", "The HSE06 gap, against AlScN, AlBN, AlYN and ZnMgO films: 12% off on 13 values (mark 10%); the changes are 39% off; 7 of 8 go the right way. This missed our marks.", "The dopant's share past which rock salt is lower than wurtzite, against where it first appears in films: 33% off on 4 values (mark 25%). This missed our marks. It's 49% against 35 to 40% in AlScN, 37% against 58% in ZnMgO, and 19% against 30% in AlCrN.", "Other dopants weren't checked, nor the effects of vacancies or strain.", "VASP's r²SCAN+rVV10 differs by 1% on 7 energies (of 339 meV per formula unit on average).", "In undoped crystals, on 33 energies (of 350 meV per formula unit on average), the differences from the RPA are 3% for r²SCAN+rVV10, 5% for r²SCAN, 9% for PBEsol, 6% for LDA and 4% for HSE06.", "A doped cell's stress-free phases are searched twice, the second time harder. So a lower form may remain.", "Another quasi-random arrangement of the dopants changed 36 energies between phases by 5% on average, and 27 meV per formula unit at most."], "energy_over_the_wurtzite_phase_meV_per_formula_unit": {"layered hexagonal (held flat)": {"r²SCAN+rVV10": 91.8, "r²SCAN": 102.4, "PBEsol": 56.8, "LDA": 48.3, "HSE06": 92.2, "methods_agree_on_the_sign": "yes"}, "rock salt": {"r²SCAN+rVV10": 110.2, "r²SCAN": 152.6, "PBEsol": 38.0, "LDA": 15.4, "HSE06": 119.4, "methods_agree_on_the_sign": "yes"}, "zinc blende": {"r²SCAN+rVV10": 112.1, "r²SCAN": 112.1, "PBEsol": 106.2, "LDA": 109.7, "HSE06": 119.1, "methods_agree_on_the_sign": "yes"}}, "lowest_of_these": {"r²SCAN+rVV10": "wurtzite", "r²SCAN": "wurtzite", "PBEsol": "wurtzite", "LDA": "wurtzite", "HSE06": "wurtzite"}, "changes": {"from": "AlN with Sc on 33.3% of the cation sites, stress-free", "the layered hexagonal (held flat) phase's energy over the wurtzite phase's, in meV per formula unit": {"r²SCAN+rVV10": 16.2, "r²SCAN": 16.1, "PBEsol": 16.1, "LDA": 17.3, "HSE06": 18.1, "methods_agree_on_the_sign": "yes"}, "the rock salt phase's energy over the wurtzite phase's, in meV per formula unit": {"r²SCAN+rVV10": 8.3, "r²SCAN": 5.2, "PBEsol": 11.6, "LDA": 12.1, "HSE06": 10.4, "methods_agree_on_the_sign": "yes"}, "the zinc blende phase's energy over the wurtzite phase's, in meV per formula unit": {"r²SCAN+rVV10": 8.5, "r²SCAN": 10.0, "PBEsol": 7.3, "LDA": 6.5, "HSE06": 12.2, "methods_agree_on_the_sign": "yes"}, "the wurtzite phase's gap, in eV": {"r²SCAN+rVV10": -1.24, "r²SCAN": -1.21, "PBEsol": -1.17, "LDA": -1.13, "HSE06": -1.38, "methods_agree_on_the_sign": "yes"}, "the wurtzite phase's last filled and first empty levels, in eV": {"HSE06": [0.13, -1.25]}}, "phases": {"wurtzite": {"search": "PET-MAD relaxed 123 starts, of which 115 kept this phase, and r²SCAN+rVV10 refined 7.", "r²SCAN+rVV10": {"a_A": 3.253, "c_A": 4.981, "c_over_a": 1.531, "mean_u": 0.3968, "least_and_most_buckling_of_a_column_A": [0.03, 0.76], "volume_per_cation_site_A3": 22.82, "by_element": {"Al": {"coordination": 3.9, "bond_A": 1.901, "bader_charge_e": 2.49}, "Sc": {"coordination": 3.9, "bond_A": 2.073, "bader_charge_e": 1.88}, "Be": {"coordination": 3.0, "bond_A": 1.728, "bader_charge_e": 1.72}, "N": {"coordination": 3.7, "bond_A": 1.924, "bader_charge_e": -2.29}}}, "r²SCAN": {"a_A": 3.256, "c_A": 4.999}, "PBEsol": {"a_A": 3.257, "c_A": 4.957}, "LDA": {"a_A": 3.234, "c_A": 4.901}, "gap_eV": {"r²SCAN+rVV10": 2.46, "r²SCAN": 2.54, "PBEsol": 2.02, "LDA": 2.01, "HSE06": 3.2}, "lowest_sites_found": [{"what": "anion vacancy", "bonded_sites": ["Al", "Be", "Be", "Sc"], "nearest_dopant_A": 1.9}]}, "layered hexagonal (held flat)": {"r²SCAN+rVV10": {"a_A": 3.414, "c_A": 4.29, "c_over_a": 1.257, "mean_u": 0.5, "least_and_most_buckling_of_a_column_A": [0.0, 0.0], "volume_per_cation_site_A3": 21.65, "by_element": {"Al": {"coordination": 4.5, "bond_A": 1.969, "bader_charge_e": 2.51}, "Sc": {"coordination": 4.7, "bond_A": 2.1, "bader_charge_e": 1.87}, "Be": {"coordination": 2.9, "bond_A": 1.772, "bader_charge_e": 1.73}, "N": {"coordination": 4.4, "bond_A": 1.992, "bader_charge_e": -2.29}}}, "r²SCAN": {"a_A": 3.419, "c_A": 4.298}, "PBEsol": {"a_A": 3.419, "c_A": 4.273}, "LDA": {"a_A": 3.392, "c_A": 4.233}, "gap_eV": {"r²SCAN+rVV10": 1.1, "r²SCAN": 1.16, "PBEsol": 0.84, "LDA": 0.83, "HSE06": 1.72}, "last_filled_and_first_empty_levels'_shifts_from_the_wurtzite_phase_eV": {"HSE06": [1.14, -0.34]}}, "rock salt": {"search": "PET-MAD relaxed 99 starts, of which 99 kept this phase, and r²SCAN+rVV10 refined 12.", "r²SCAN+rVV10": {"a_A": 4.215, "volume_per_cation_site_A3": 18.72, "by_element": {"Al": {"coordination": 5.7, "bond_A": 2.058, "bader_charge_e": 2.52}, "Sc": {"coordination": 5.8, "bond_A": 2.159, "bader_charge_e": 1.89}, "Be": {"coordination": 3.0, "bond_A": 1.761, "bader_charge_e": 1.73}, "N": {"coordination": 5.4, "bond_A": 2.065, "bader_charge_e": -2.31}}}, "r²SCAN": {"a_A": 4.222}, "PBEsol": {"a_A": 4.211}, "LDA": {"a_A": 4.176}, "gap_eV": {"r²SCAN+rVV10": 1.75, "r²SCAN": 1.79, "PBEsol": 1.31, "LDA": 1.25, "HSE06": 2.43}, "last_filled_and_first_empty_levels'_shifts_from_the_wurtzite_phase_eV": {"HSE06": [1.0, 0.24]}, "lowest_sites_found": [{"what": "anion vacancy", "bonded_sites": ["Al", "Al", "Al", "Be", "Be", "Sc"], "nearest_dopant_A": 2.1}]}, "zinc blende": {"search": "PET-MAD relaxed 91 starts, of which 91 kept this phase, and r²SCAN+rVV10 refined 2.", "r²SCAN+rVV10": {"a_A": 4.508, "volume_per_cation_site_A3": 22.9, "by_element": {"Al": {"coordination": 4.0, "bond_A": 1.908, "bader_charge_e": 2.48}, "Sc": {"coordination": 3.9, "bond_A": 2.064, "bader_charge_e": 1.85}, "Be": {"coordination": 3.3, "bond_A": 1.75, "bader_charge_e": 1.71}, "N": {"coordination": 3.7, "bond_A": 1.929, "bader_charge_e": -2.27}}}, "r²SCAN": {"a_A": 4.515}, "PBEsol": {"a_A": 4.509}, "LDA": {"a_A": 4.471}, "gap_eV": {"r²SCAN+rVV10": 1.71, "r²SCAN": 1.74, "PBEsol": 1.45, "LDA": 1.45, "HSE06": 2.4}, "last_filled_and_first_empty_levels'_shifts_from_the_wurtzite_phase_eV": {"HSE06": [-0.07, -0.86]}, "lowest_sites_found": [{"what": "anion vacancy", "bonded_sites": ["Be", "Be", "Sc", "Sc"], "nearest_dopant_A": 2.0}]}}, "r²SCAN+rVV10_structure_of_the_wurtzite_phase": {"cell_A": [[9.759, 0.0, 0.0], [0.0, 11.268, 0.0], [0.0, 0.0, 9.963]], "fractional_positions": {"Al": "0.0039 0.0026 0.0026; 0.1703 0.2458 0.0028; 0.0038 0.1599 0.2571; 0.9948 0.0064 0.5074; 0.1558 0.2547 0.5022; 0.9958 0.1728 0.7507; 0.1635 0.4137 0.7492; 0.1592 0.9233 0.2588; 0.9942 0.5002 0.5051; 0.9948 0.6666 0.7413; 0.1604 0.9179 0.7504; 0.3343 0.1690 0.2629; 0.5051 0.4091 0.2567; 0.5121 0.2505 0.5028; 0.3348 0.4968 0.0067; 0.5018 0.7468 0.0004; 0.5114 0.9183 0.2606; 0.5150 0.7491 0.5069; 0.5068 0.9109 0.7466; 0.8410 0.2103 0.0177; 0.6676 0.1590 0.2625; 0.6755 0.9981 0.5086; 0.8351 0.2474 0.5066; 0.6801 0.1698 0.7474; 0.8390 0.9205 0.2588; 0.6754 0.5038 0.5075; 0.8305 0.7504 0.5052; 0.6761 0.6633 0.7569; 0.8403 0.9201 0.7492", "Sc": "0.1514 0.4148 0.2333; 0.9841 0.4885 0.9631; 0.1544 0.7485 0.0113; 0.1574 0.7521 0.4839; 0.3342 0.9974 0.0044; 0.5061 0.2585 0.0029; 0.3379 0.9987 0.4878; 0.3327 0.1660 0.7364; 0.5143 0.4220 0.7462; 0.3392 0.6712 0.2433; 0.3327 0.4933 0.4868; 0.3316 0.6696 0.7468; 0.6679 0.9969 0.9929; 0.8242 0.4121 0.2518; 0.8349 0.7501 0.9969; 0.6768 0.6668 0.2437", "Be": "0.9905 0.6971 0.2719; 0.8376 0.4169 0.6852; 0.6138 0.5225 0.0198", "N": "0.9998 0.0027 0.1941; 0.1673 0.2319 0.1937; 0.9963 0.1673 0.4461; 0.1442 0.4132 0.4428; 0.0000 0.0081 0.6967; 0.1506 0.2557 0.6915; 0.0051 0.1700 0.9442; 0.1767 0.4090 0.9479; 0.9776 0.4948 0.1636; 0.1502 0.7573 0.2260; 0.9797 0.6579 0.4425; 0.1496 0.9313 0.4449; 0.9950 0.4963 0.7037; 0.1510 0.7569 0.6976; 0.9980 0.6598 0.9275; 0.1562 0.9223 0.9424; 0.3380 0.0001 0.2253; 0.5039 0.2430 0.2136; 0.3332 0.1860 0.4578; 0.5230 0.4117 0.4494; 0.3350 0.9830 0.6998; 0.5189 0.2443 0.6935; 0.3301 0.1711 0.9452; 0.5002 0.4325 0.9512; 0.3430 0.4882 0.2039; 0.5088 0.7668 0.1881; 0.3501 0.6746 0.4547; 0.5234 0.9098 0.4498; 0.3221 0.4930 0.6938; 0.5196 0.7492 0.6962; 0.3366 0.6617 0.9679; 0.5005 0.9020 0.9349; 0.6717 0.0004 0.2047; 0.8345 0.2311 0.1975; 0.6730 0.1621 0.4520; 0.8336 0.4128 0.4657; 0.6726 0.0015 0.7021; 0.8374 0.2564 0.6957; 0.6828 0.1749 0.9374; 0.6515 0.4913 0.1793; 0.8519 0.7629 0.2030; 0.6718 0.6646 0.4523; 0.8373 0.9180 0.4526; 0.6945 0.5061 0.6946; 0.8334 0.7547 0.7005; 0.6567 0.6551 0.9515; 0.8489 0.9263 0.9380"}}, "run_times": ["one phase's search with PET-MAD, and its r²SCAN+rVV10 relaxations in our DFT code, 6 runs (95 atoms): 317 to 1,232 s each on 8 vCPUs (AMD EPYC, Intel Xeon).", "one route's r²SCAN+rVV10 relaxations and elastic bands in our DFT code, with starts and steps from PET-MAD (95 atoms): 1,763 s on 8 vCPUs (Intel Xeon).", "r²SCAN+rVV10 single points in our DFT code, with a search for lower electronic states and Bader charges (95 atoms): 1,728 s on 8 vCPUs (Intel Xeon).", "the phases, bands and saddle relaxed again in r²SCAN, in our DFT code, with steps from PET-MAD (95 atoms): 472 s on 8 vCPUs (Intel Xeon).", "r²SCAN single points in our DFT code, with a search for lower electronic states (95 atoms): 293 s on 8 vCPUs (AMD EPYC 9755).", "the phases, bands and saddle relaxed again in PBEsol, in our DFT code, with steps from PET-MAD (95 atoms): 1,459 s on 8 vCPUs (Intel Xeon).", "PBEsol single points in our DFT code, with a search for lower electronic states (95 atoms): 125 s on 8 vCPUs (Intel Xeon).", "the phases, bands and saddle relaxed again in LDA, in our DFT code, with steps from PET-MAD (95 atoms): 2,615 s on 8 vCPUs (Intel Xeon).", "LDA single points in our DFT code, with a search for lower electronic states (95 atoms): 101 s on 8 vCPUs (Intel Xeon).", "HSE06 single points in our DFT code, with a search for lower electronic states (95 atoms): 2,509 s on 16 vCPUs (AMD EPYC)."]}